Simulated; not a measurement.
{"material": "amorphous Al₀.₈Sc₀.₂O₁.₅ on Ge", "family": "amorphous insulators on silicon, germanium and other cubic channels", "design": {"channel": "Ge", "host": "Al", "guest": "Sc", "share": 0.2, "nitrogen": 0}, "what": "one cell of amorphous Al₀.₈Sc₀.₂O₁.₅", "formula": "Al40Sc10O75", "method": "Quenched from the melt with the learned potential PET-MAD, which also gave the vibrations, and relaxed with its cell in r²SCAN (our DFT code). The gap with vibrations is from one snapshot, so its difference from the gap at rest is noisy. A gap is at Γ. It passes over one filled level for every 20 anions, and up to as many empty ones that are spread over fewer than ten atoms. Our DFT code is version 0.2.0, and VASP is version 6.6.1, in our patched build r10. PET-MAD gives forces in two ways, as the gradient of its energy and by a quicker direct prediction, which needn't agree with it. This cell was quenched with the gradient, and the glasses in the method's own check against measurements with the direct forces. The optical permittivity is from r²SCAN in VASP.", "check_against_measurements": {"summary": "This method failed its check, against internal photoemission from one group on 12 channels and photoemission from seven groups on silicon. Between channels, a change in the insulator's conduction edge over the channel's valence edge was 0.68 eV off (root mean square), where 0.5 was allowed and predicting no change gives 0.70. A change of insulator was 0.69 eV off for electrons, against 0.64, and 0.87 for holes, against 0.92. Without silica, both were about twice as far off as predicting no change. Against internal photoemission, the conduction edges of insulators other than silica lay 0.5 eV too low on silicon, on average, and 0.5 eV too high on germanium. Barriers for holes were 0.7 eV too high on average, and Al₂O₃'s and HfO₂'s on silicon 0.9 to 2.3 eV too high. Nine of the alloy channels weren't compared, SiGe among them. The channel's gap, which the barrier for electrons subtracts, is unchecked, as are the density, the permittivity and the bonds.", "properties": {}}, "caveats": ["By our own rule, a cell is partly crystallised if its cations' strongest Bragg peak is over half a perfect crystal's. Glassy ones have 0.15 to 0.4 of it, and some lie between.", "The hybrid's gaps of these glasses can miss those of real films by about 2 eV either way. Silica's is 9.9 eV against a measured 8.9 (Afanas'ev and Stesmans, 2000)."], "quench_ps": 13.8, "partly_crystallised": false, "density_g_cm3": 3.052, "optical_permittivity_zz": 2.931, "gap_ev": {"r2scan": 4.641, "hse06": 5.749, "dielectric_dependent_pbe0": 7.392, "dielectric_dependent_pbe0_with_vibrations": 6.908}, "cations": {"Al": {"anions_around": 4.325, "median_bond_angstrom": 1.784}, "Sc": {"anions_around": 6.1, "median_bond_angstrom": 2.136}}, "largest_force_left_ev_angstrom": 0.017, "structure_from_learned_potential": {"lattice_angstrom": [[11.417, 0.0, 0.0], [0.0, 11.417, 0.0], [0.0, 0.0, 11.417]], "sites_fractional": [["O", 0.6616, 0.0552, 0.0331], ["O", 0.9748, 0.0596, 0.307], ["O", 0.4484, 0.9834, 0.6331], ["O", 0.7839, 0.9347, 0.3794], ["Al", 0.602, 0.0259, 0.6797], ["Sc", 0.0216, 0.6766, 0.2951], ["Al", 0.5118, 0.8248, 0.3024], ["Al", 0.7037, 0.4712, 0.0207], ["O", 0.4477, 0.7115, 0.1905], ["O", 0.0544, 0.7704, 0.1362], ["Al", 0.5861, 0.4061, 0.7708], ["Sc", 0.7139, 0.2047, 0.9323], ["Sc", 0.7007, 0.5973, 0.2876], ["O", 0.7732, 0.3705, 0.5705], ["O", 0.9457, 0.5684, 0.5557], ["O", 0.8134, 0.536, 0.9426], ["O", 0.4472, 0.7338, 0.5976], ["Al", 0.3021, 0.7481, 0.2501], ["Al", 0.1499, 0.812, 0.4762], ["Al", 0.1583, 0.2849, 0.9448], ["O", 0.1907, 0.6826, 0.5588], ["Al", 0.4567, 0.369, 0.9522], ["Al", 0.9862, 0.1536, 0.5652], ["Al", 0.2255, 0.4952, 0.2961], ["O", 0.5658, 0.4835, 0.6429], ["Al", 0.6759, 0.4037, 0.4565], ["Al", 0.4136, 0.9005, 0.0791], ["Al", 0.3316, 0.6353, 0.6063], ["O", 0.2559, 0.9128, 0.5247], ["O", 0.7456, 0.4123, 0.3179], ["O", 0.541, 0.3247, 0.447], ["O", 0.7705, 0.5896, 0.6919], ["O", 0.9562, 0.3104, 0.2414], ["Al", 0.0182, 0.1126, 0.0169], ["O", 0.1917, 0.37, 0.2126], ["Sc", 0.7985, 0.6981, 0.8287], ["O", 0.0606, 0.9793, 0.0756], ["O", 0.4261, 0.4432, 0.09], ["Al", 0.3431, 0.3421, 0.1739], ["Sc", 0.6134, 0.645, 0.6236], ["O", 0.981, 0.9521, 0.8585], ["O", 0.3579, 0.7969, 0.8373], ["O", 0.1135, 0.5441, 0.3834], ["Al", 0.4584, 0.458, 0.4324], ["Al", 0.8882, 0.7173, 0.5664], ["Al", 0.6965, 0.8736, 0.4918], ["Al", 0.0475, 0.3808, 0.1377], ["O", 0.2274, 0.0385, 0.7357], ["Al", 0.0986, 0.5549, 0.534], ["O", 0.4019, 0.1042, 0.4245], ["O", 0.1422, 0.4294, 0.6046], ["O", 0.7033, 0.3048, 0.7789], ["O", 0.2187, 0.0404, 0.2557], ["O", 0.5568, 0.9969, 0.8239], ["O", 0.4381, 0.3613, 0.7998], ["O", 0.9578, 0.6904, 0.9247], ["O", 0.9984, 0.7728, 0.4666], ["O", 0.3589, 0.238, 0.5997], ["Al", 0.0803, 0.0415, 0.7825], ["O", 0.1621, 0.8083, 0.3185], ["Al", 0.4849, 0.1994, 0.5193], ["Al", 0.4118, 0.1609, 0.0332], ["Al", 0.2974, 0.6503, 0.8729], ["O", 0.6333, 0.5624, 0.1276], ["O", 0.0262, 0.5398, 0.1549], ["O", 0.5896, 0.4546, 0.9202], ["O", 0.353, 0.5046, 0.5287], ["Al", 0.8388, 0.0791, 0.371], ["O", 0.8858, 0.797, 0.6979], ["O", 0.0482, 0.4029, 0.9806], ["O", 0.5927, 0.5418, 0.4236], ["O", 0.3976, 0.1941, 0.1881], ["O", 0.429, 0.6299, 0.9593], ["O", 0.7639, 0.1517, 0.2524], ["Al", 0.8605, 0.475, 0.6513], ["O", 0.4615, 0.9546, 0.219], ["O", 0.7757, 0.0963, 0.7637], ["O", 0.8413, 0.15, 0.5069], ["Al", 0.1453, 0.9102, 0.1845], ["Al", 0.0629, 0.3652, 0.7192], ["O", 0.3747, 0.0214, 0.9868], ["O", 0.0984, 0.2213, 0.0931], ["Al", 0.5001, 0.7439, 0.8842], ["O", 0.6499, 0.7709, 0.2687], ["O", 0.2358, 0.6167, 0.2006], ["O", 0.868, 0.1367, 0.0238], ["O", 0.8524, 0.6907, 0.2754], ["Sc", 0.9469, 0.8514, 0.9995], ["Al", 0.7633, 0.2198, 0.6527], ["Al", 0.7834, 0.0588, 0.1253], ["O", 0.6139, 0.7132, 0.7931], ["Al", 0.9672, 0.529, 0.9196], ["Al", 0.4806, 0.5897, 0.1004], ["Al", 0.1241, 0.6399, 0.0867], ["Al", 0.8037, 0.3049, 0.2208], ["O", 0.3698, 0.4359, 0.3085], ["O", 0.1166, 0.1628, 0.4808], ["O", 0.8271, 0.9113, 0.1394], ["Sc", 0.0916, 0.1719, 0.2869], ["Al", 0.7894, 0.8311, 0.2624], ["O", 0.5331, 0.2335, 0.977], ["O", 0.7423, 0.7269, 0.5053], ["Al", 0.8574, 0.9508, 0.7431], ["O", 0.9903, 0.029, 0.656], ["O", 0.7133, 0.9331, 0.6299], ["O", 0.9642, 0.4722, 0.7713], ["O", 0.612, 0.1615, 0.602], ["O", 0.3796, 0.7857, 0.3792], ["Al", 0.37, 0.0691, 0.2797], ["Sc", 0.3124, 0.3918, 0.6821], ["O", 0.7484, 0.3343, 0.0772], ["O", 0.9571, 0.2691, 0.6639], ["O", 0.1762, 0.6154, 0.9502], ["Al", 0.6449, 0.9389, 0.9369], ["O", 0.7761, 0.8709, 0.8924], ["O", 0.0832, 0.1576, 0.8846], ["Al", 0.4142, 0.8683, 0.5206], ["Sc", 0.2626, 0.0904, 0.5592], ["Sc", 0.3747, 0.969, 0.8008], ["O", 0.277, 0.8432, 0.1247], ["O", 0.5373, 0.8418, 0.9989], ["O", 0.5529, 0.8915, 0.4431], ["O", 0.3113, 0.2822, 0.002], ["O", 0.3104, 0.5735, 0.7438], ["O", 0.1884, 0.3364, 0.8008]]}, "structure_after_r2scan": {"lattice_angstrom": [[11.49, 0.145, -0.06], [0.145, 11.271, -0.048], [-0.06, -0.048, 11.466]], "sites_fractional": [["O", 0.6653, 0.054, 0.0301], ["O", 0.9789, 0.0549, 0.3119], ["O", 0.4415, 0.9813, 0.6332], ["O", 0.7816, 0.9329, 0.3789], ["Al", 0.5908, 0.0173, 0.675], ["Sc", 0.022, 0.6778, 0.2926], ["Al", 0.5105, 0.8262, 0.3029], ["Al", 0.7039, 0.4723, 0.0226], ["O", 0.4464, 0.7193, 0.1828], ["O", 0.0542, 0.7722, 0.1369], ["Al", 0.5813, 0.4082, 0.7739], ["Sc", 0.7129, 0.2041, 0.9307], ["Sc", 0.7027, 0.596, 0.2933], ["O", 0.7614, 0.3631, 0.5714], ["O", 0.9451, 0.5619, 0.5561], ["O", 0.8114, 0.5366, 0.9456], ["O", 0.4459, 0.7329, 0.5966], ["Al", 0.3009, 0.7507, 0.2495], ["Al", 0.1468, 0.8147, 0.4755], ["Al", 0.1612, 0.2841, 0.945], ["O", 0.1899, 0.6862, 0.5594], ["Al", 0.4573, 0.3684, 0.9556], ["Al", 0.9833, 0.1665, 0.5652], ["Al", 0.2287, 0.4962, 0.3014], ["O", 0.5495, 0.4871, 0.6498], ["Al", 0.6749, 0.3954, 0.451], ["Al", 0.4148, 0.8915, 0.0808], ["Al", 0.3311, 0.6368, 0.6069], ["O", 0.2533, 0.9149, 0.5215], ["O", 0.7464, 0.4084, 0.3174], ["O", 0.5396, 0.3211, 0.4459], ["O", 0.7686, 0.5756, 0.6908], ["O", 0.9583, 0.3113, 0.2396], ["Al", 0.0192, 0.117, 0.0173], ["O", 0.1944, 0.3707, 0.2162], ["Sc", 0.8005, 0.6924, 0.8226], ["O", 0.0587, 0.9811, 0.0747], ["O", 0.4257, 0.4455, 0.0911], ["Al", 0.3443, 0.3439, 0.1736], ["Sc", 0.6142, 0.6401, 0.6222], ["O", 0.9851, 0.9471, 0.8523], ["O", 0.361, 0.7996, 0.8381], ["O", 0.1133, 0.5443, 0.3843], ["Al", 0.4588, 0.459, 0.4336], ["Al", 0.8887, 0.7132, 0.5621], ["Al", 0.6951, 0.8714, 0.4895], ["Al", 0.0521, 0.3805, 0.1388], ["O", 0.2264, 0.0407, 0.7363], ["Al", 0.0982, 0.559, 0.534], ["O", 0.3969, 0.1028, 0.4244], ["O", 0.1499, 0.4389, 0.6109], ["O", 0.6957, 0.3015, 0.7777], ["O", 0.2173, 0.044, 0.2562], ["O", 0.5564, 0.9976, 0.8216], ["O", 0.4376, 0.3591, 0.8049], ["O", 0.9577, 0.6887, 0.9273], ["O", 0.9977, 0.7704, 0.4657], ["O", 0.3578, 0.2388, 0.5991], ["Al", 0.0796, 0.0421, 0.7813], ["O", 0.1607, 0.8118, 0.3193], ["Al", 0.4799, 0.1979, 0.5163], ["Al", 0.4155, 0.1584, 0.0366], ["Al", 0.3014, 0.6537, 0.8738], ["O", 0.6336, 0.5617, 0.1321], ["O", 0.0297, 0.5417, 0.1541], ["O", 0.59, 0.4524, 0.9238], ["O", 0.3497, 0.5061, 0.5246], ["Al", 0.8421, 0.0752, 0.3719], ["O", 0.8845, 0.793, 0.6942], ["O", 0.0522, 0.405, 0.9818], ["O", 0.5935, 0.5386, 0.4274], ["O", 0.3999, 0.1941, 0.1899], ["O", 0.4348, 0.6299, 0.9568], ["O", 0.7698, 0.15, 0.2507], ["Al", 0.8656, 0.4581, 0.6493], ["O", 0.4605, 0.9549, 0.2186], ["O", 0.781, 0.0973, 0.7624], ["O", 0.8398, 0.1504, 0.5068], ["Al", 0.1429, 0.9139, 0.1857], ["Al", 0.0709, 0.3773, 0.7223], ["O", 0.3783, 0.018, 0.989], ["O", 0.101, 0.2231, 0.0928], ["Al", 0.5041, 0.7425, 0.8814], ["O", 0.6484, 0.7703, 0.27], ["O", 0.2365, 0.6173, 0.2047], ["O", 0.8688, 0.1342, 0.0225], ["O", 0.852, 0.687, 0.2751], ["Sc", 0.9487, 0.8522, 0.9973], ["Al", 0.7468, 0.213, 0.6506], ["Al", 0.786, 0.0571, 0.1226], ["O", 0.6176, 0.7144, 0.7907], ["Al", 0.9638, 0.5276, 0.9242], ["Al", 0.4828, 0.591, 0.0993], ["Al", 0.1273, 0.6403, 0.0874], ["Al", 0.8072, 0.303, 0.2182], ["O", 0.3737, 0.4371, 0.3079], ["O", 0.1134, 0.1716, 0.4814], ["O", 0.8273, 0.9073, 0.1391], ["Sc", 0.0901, 0.1733, 0.2935], ["Al", 0.7864, 0.8289, 0.26], ["O", 0.5339, 0.2313, 0.9812], ["O", 0.7433, 0.722, 0.5016], ["Al", 0.8555, 0.948, 0.7469], ["O", 0.9937, 0.0411, 0.6542], ["O", 0.7086, 0.9297, 0.6288], ["O", 0.9665, 0.4795, 0.7759], ["O", 0.6046, 0.1544, 0.6008], ["O", 0.381, 0.7839, 0.3773], ["Al", 0.3674, 0.0705, 0.2789], ["Sc", 0.3165, 0.3945, 0.6837], ["O", 0.7506, 0.3335, 0.0765], ["O", 0.9604, 0.2974, 0.6508], ["O", 0.1854, 0.622, 0.9544], ["Al", 0.6452, 0.9372, 0.9339], ["O", 0.7786, 0.8726, 0.8867], ["O", 0.0814, 0.1589, 0.8848], ["Al", 0.4111, 0.8669, 0.5186], ["Sc", 0.2586, 0.0926, 0.5612], ["Sc", 0.3734, 0.9728, 0.8041], ["O", 0.2741, 0.8467, 0.1254], ["O", 0.5421, 0.8399, 0.9971], ["O", 0.5505, 0.8911, 0.4445], ["O", 0.3126, 0.2819, 0.0047], ["O", 0.3123, 0.5771, 0.7442], ["O", 0.193, 0.3347, 0.8022]]}, "run_times": ["r²SCAN and HSE06 on the channel's crystal in our DFT code (8 atoms): 44 s on 16 vCPUs (Intel Xeon).", "melt and quench of the insulator on the channel with PET-MAD, 10 runs (254 atoms): 588 to 1,617 s each on 16 vCPUs (AMD EPYC, Intel Xeon).", "r²SCAN relaxation of the stack in our DFT code, 10 runs (254 atoms): 289 to 778 s each on 16 vCPUs (AMD EPYC, Intel Xeon).", "melt, quench and vibrations of the glass with PET-MAD, on its energy's gradient, 6 runs (125 atoms): 2,497 to 2,616 s each on 4 vCPUs (Intel Xeon).", "r²SCAN relaxation of the glass in our DFT code, 6 runs (125 atoms): 159 to 371 s each on 16 vCPUs (Intel Xeon).", "levels of the glass in our DFT code, once with HSE06 and twice with dielectric-dependent PBE0, 6 runs (125 atoms): 276 to 1,041 s each on 16 vCPUs (Intel Xeon)."]}